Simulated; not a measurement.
{"formula": "NiCoSe4", "space_group": "C2/m", "property": "one free layer's structure and bands, and the energy to peel it off the crystal", "method": {"name": "r²SCAN+rVV10", "program": "dft", "known_error": "In our tests its exfoliation energies lay within the wide scatter of measurements for three crystals and 35% under the one measurement for a fourth, and of gapless layers only graphene has been compared, whose work function it put 0.3 eV too low."}, "notes": ["Energies are for each Å² that the layer has in the crystal.", "The layer's values leave out spin–orbit coupling.", "The shortest contact between the crystal's layers is Se–Se.", "The layer was relaxed with about 14 Å of vacuum between its images, keeping its symmetry, and wasn't tested for distortions or unstable vibrations. Its cell is converged to about 0.3% by its stress, with any steps made between relaxations in fixed cells.", "The space group and the ground state are the bulk crystal's, as are the sizes of the errors in the later notes, though their warnings about the method hold for the layer too."], "caution": "Some of these results are doubtful; see the notes after them.", "structure": {"free_layer": {"layer_group_in_its_standard_setting": "p2/m11", "cell": {"a": 3.372, "b": 5.844, "gamma": 90.0}, "columns": ["element", "x", "y", "height_Å"], "atoms": [["Ni", 0.0, 0.0, 0.0], ["Co", 0.5, 0.5, 0.0], ["Se", 0.0, 0.6639, -1.343], ["Se", 0.5, 0.1693, -1.327], ["Se", 0.5, 0.8307, 1.327], ["Se", 0.0, 0.3361, 1.343]], "relaxed_in": "r²SCAN+rVV10"}, "bulk_crystal": {"cell": {"a": 11.712, "b": 3.52, "c": 6.1, "beta": 121.41}, "sites": [["Ni", "2a", 0, 0, 0], ["Co", "2d", 0, 0.5, 0.5], ["Se", "4i", 0.1214, 0, 0.4581], ["Se", "4i", 0.3791, 0, 0.0492]], "relaxed_in": "r²SCAN+rVV10", "starting_structure": "a calculated one from the Alexandria database"}}, "values": {"exfoliation_energy_meV_per_Å2": 34.7, "exfoliation_energy_meV_per_atom": 124, "exfoliation_energy_without_relaxing_the_layer_meV_per_Å2": 45.2, "exfoliation_energy_from_a_better_stacking_meV_per_Å2": 35.5, "layer_band_gap_eV": 0.0, "layer_states_at_fermi_level_per_eV_per_atom": 0.38, "layer_work_function_eV": 5.62, "layer_magnetic_order": "none", "layer_thickness_between_outermost_nuclei_Å": 2.69, "layer_strain_when_freed_percent": -4.2, "layer_spacing_in_the_crystal_Å": 5.0, "shortest_contact_between_layers_Å": 3.27}, "ground_state": {"method": "r²SCAN+rVV10", "program": "dft", "energy_above_hull_meV_per_atom": 14, "magnetic_order": "none"}, "notes_on_the_results": {"notes": ["By an estimate from runs of rigid layers, the crystal would gain 0.7 meV/Å² by sliding its layers to another stacking."]}, "run_times": {"this_property": ["r²SCAN+rVV10 single point, 11 runs (6 atoms): from 16 s to 31 s (both of those: 1,872 k-points) on 16 vCPUs (AMD EPYC), summing to 4.6 min.", "r²SCAN+rVV10 single point, 2 runs (6 atoms, cell with vacuum): 22 s (170 k-points) and 24 s (144 k-points) on 4 vCPUs (AMD EPYC).", "r²SCAN+rVV10 relaxation in a fixed cell, 9 runs (6 atoms, 144 k-points, cell with vacuum): from 9 s (4 steps) to 25 s (spin-polarised, 5 steps) on 16 vCPUs (AMD EPYC), summing to 2.6 min.", "r²SCAN+rVV10 single point with band energies (6 atoms, 170 k-points, bands at 211 k-points, cell with vacuum): 23 s on 16 vCPUs (AMD EPYC).", "Together these used 2.1 vCPU-hours."]}}